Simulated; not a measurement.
{"formula": "C11H19NO", "space_group": "P2_1", "property": "refractive index and optical absorption", "method": {"name": "r²SCAN+rVV10 by independent particles, moved to HSE06's gap, without excitons, local fields, phonons or spin–orbit coupling", "program": "dft", "known_error": "In our tests on three crystals of molecules or rare-gas atoms the refractive index was 6 to 9% too high, partly because their relaxed cells are denser than the measured ones."}, "notes": ["Local fields, which are strong in a molecule or a molecular ion, would lower the index most along its bonds, and can halve the birefringence, though they hardly changed a carbonate's.", "The onsets rest on HSE06's gap, which is too narrow in such crystals, and leave out excitons, which lower a real edge and so take back much of that error, or reverse it. In our two tests, that gap lay 0.3 and 0.4 eV above the measured edge of absorption.", "Coordinates of k are in the reciprocal axes of the conventional cell.", "The remaining notes are on the crystal's structure and ground state.", "In a crystal of molecules, the gap in r²SCAN+rVV10 was typically 35 to 45% narrower than by G₀W₀ in our tests."], "structure": {"cell": {"a": 7.522, "b": 5.453, "c": 11.987, "beta": 97.52}, "sites": [["C", "2a", -0.0086, 0.0057, 0.1619], ["C", "2a", 0.1778, 0.0608, 0.216], ["C", "2a", 0.1838, 0.9613, 0.6821], ["C", "2a", 0.1946, 0.6099, 0.5535], ["C", "2a", 0.2343, 1, 0.3229], ["C", "2a", 0.2473, 0.4578, 0.1282], ["C", "2a", 0.2797, 0.7528, 0.6338], ["C", "2a", 0.3007, 0.186, 0.1429], ["C", "2a", 0.42, 0.0404, 0.3822], ["C", "2a", 0.4757, 0.7258, 0.6787], ["C", "2a", 0.4967, 0.1594, 0.1956], ["H", "2a", -0.0097, 0.8599, 0.0991], ["H", "2a", 0.0692, 0.666, 0.8829], ["H", "2a", 0.0931, 0.4495, 0.7753], ["H", "2a", 0.039, 0.9493, 0.6584], ["H", "2a", 0.0532, 0.6373, 0.5248], ["H", "2a", 0.1038, 0.4674, 0.0985], ["H", "2a", 0.1412, 0.908, 0.3711], ["H", "2a", 0.2095, 0.9693, 0.7739], ["H", "2a", 0.2294, 0.1371, 0.6515], ["H", "2a", 0.2611, 0.4653, 0.5128], ["H", "2a", 0.2685, 0.5521, 0.2092], ["H", "2a", 0.2952, 0.9042, 0.0378], ["H", "2a", 0.3164, 0.5027, 0.9724], ["H", "2a", 0.4147, 0.0958, 0.4696], ["H", "2a", 0.4187, 0.7698, 0.8521], ["H", "2a", 0.4763, 0.5838, 0.0676], ["H", "2a", 0.4629, 0.4675, 0.8128], ["H", "2a", 0.4631, 0.4073, 0.3298], ["H", "2a", 0.4916, 0.8639, 0.3881], ["O", "2a", 0.2774, 0.086, 0.0317], ["N", "2a", 0.3406, 0.5906, 0.0475]], "relaxed_in": "r²SCAN+rVV10", "starting_structure": "a measured one from the Crystallography Open Database"}, "values": {"refractive_index_at_long_wavelengths": 1.66, "electronic_permittivity": 2.77, "refractive_index_at_589_nm": 1.68, "refractive_index_at_589_nm_by_polarisation": {"at 22° from a": 1.62, "along b": 1.66, "at 30° from c": 1.77}, "birefringence_at_long_wavelengths": 0.129, "birefringence_at_589_nm": 0.146, "abbe_number": 43, "onset_of_direct_absorption_at_1_per_μm_eV": 5.55, "onset_above_band_gap_eV": 0.05, "onset_of_direct_absorption_at_10_per_μm_eV": 5.85, "direct_absorption_at_589_nm_per_μm": 0, "efficiency_of_an_ideal_solar_cell_0.5_μm_thick_by_direct_absorption_percent": 0.0}, "ground_state": {"method": "r²SCAN+rVV10", "program": "dft", "energy_above_hull_meV_per_atom": 124, "magnetic_order": "none"}, "notes_on_the_results": {"notes": ["Every transition is moved up by 1.01 eV, which makes the least direct gap 5.53 eV, as in HSE06. The band gap in HSE06 is 5.49 eV, and without phonons nothing is absorbed between the two.", "The transition across r²SCAN+rVV10's least direct gap, at a point near k = (0.5, 0.37, 0), is forbidden or nearly so: its Kane energy 2|p|²/m is under 0.01 eV. The first transition at that point whose mean Kane energy is 1 eV or more lies 0.56 eV higher.", "Some polarisation reaches 1 per μm at 5.53 eV, and at 5.71 eV all of them do, a spread of 0.18 eV. The first polarisation lies at 25° from c and the last along b, 90° apart.", "Up to 13 eV, the mean ε₂, smoothed by 0.1 eV, has peaks of 3.8 at 6.2 eV and 0.64 at 7.9 eV.", "The remaining notes are on the crystal's structure and ground state.", "Its volume ends 7% smaller than in the measured structure from which it began. The calculation leaves out thermal and zero-point expansion."]}, "run_times": {"this_property": ["HSE06 single point with band energies (64 atoms, 12 k-points, bands at 9 k-points): 42 s on 16 vCPUs (AMD EPYC).", "r²SCAN+rVV10 single point with independent-particle optics (64 atoms, 36 k-points, 18-point k-mesh for the optics, 208 bands, k·p interpolation between the k-points): 32 s on 16 vCPUs (AMD EPYC).", "r²SCAN+rVV10 single point with independent-particle optics (64 atoms, 36 k-points, 1 k-point for the optics, 95 empty bands): 50 s on 16 vCPUs (Intel Xeon).", "Together these used 33 vCPU-minutes."]}}